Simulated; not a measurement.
{"formula": "Mg2SnSiN4", "space_group": "I-42m", "property": "electronic permittivity and Born charges", "method": {"name": "HSE06 perturbation theory, with the ions held, on the structure from r²SCAN", "program": "dft", "known_error": "In our tests of HSE06 on 19 crystals without moments, the electronic permittivity was typically 2% from the measured one, and at worst 35% too low."}, "notes": ["The indices and the reflectance, at normal incidence, hold well below the gap and above the vibrations, and the polarisability is by Clausius and Mossotti's relation. A single permittivity is a mean over directions, and the single index and the reflectance follow from the mean electronic permittivity. The principal indices are listed lowest first, and the birefringence is their spread.", "Tensors have x along a and y in the plane of a and b, and a Born tensor is that of the atom at its site's listed position, with a row for each direction of the field.", "The structure's stability wasn't tested in HSE06.", "The values leave out spin–orbit coupling.", "The remaining notes are on the crystal's structure and ground state.", "The gap in r²SCAN is typically 20 to 30% too narrow, by our tests."], "values": {"electronic_permittivity": 4.74, "refractive_index": 2.18, "principal_refractive_indices": [2.067, 2.229, 2.229], "birefringence": 0.162, "reflectance_below_the_gap": 0.137, "electronic_polarisability_Å3_per_formula_unit": 12.8, "electronic_permittivity_tensor": [[4.97, 0, 0], [0, 4.97, 0], [0, 0, 4.27]], "born_charges_e": [{"site": "Mg", "mean": 1.91, "tensor": [[1.72, -0.12, 0], [0.12, 1.72, 0], [0, 0, 2.31]]}, {"site": "Sn", "mean": 3.26, "tensor": [[3.64, 0, 0], [0, 3.64, 0], [0, 0, 2.5]]}, {"site": "Si", "mean": 3.01, "tensor": [[3.49, 0, 0], [0, 3.49, 0], [0, 0, 2.03]]}, {"site": "N", "mean": -2.52, "tensor": [[-2.64, -0.5, 0.3], [-0.5, -2.64, 0.3], [0.13, 0.13, -2.29]]}]}, "structure": {"cell": {"a": 4.511, "c": 9.482}, "sites": [["Mg", "4d", 0, 0.5, 0.25], ["Sn", "2a", 0, 0, 0], ["Si", "2b", 0, 0, 0.5], ["N", "8i", 0.2196, 0.2196, 0.3866]], "relaxed_in": "r²SCAN", "starting_structure": "a calculated one from the Alexandria database"}, "ground_state": {"method": "r²SCAN", "program": "dft", "energy_above_hull_meV_per_atom": 74, "magnetic_order": "none"}, "run_times": {"this_property": ["HSE06 single point (8 atoms, 75 k-points): 8 s on 16 vCPUs (AMD EPYC).", "HSE06 DFPT permittivity and Born charges with their ground state (8 atoms, 75 k-points, further k-points of its own for the field's response): 33 s on 16 vCPUs (AMD EPYC).", "Together these used 11 vCPU-minutes."]}}